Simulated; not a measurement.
{"what": "The least recoil energy that knocks N off a surface, as in sputtering and in the ion step of plasma atomic layer etching", "surface": "GaN(0001), with three Cl for every four top Ga atoms", "kick": "It's given to the N atom, along the outward normal.", "series": "Other records change the material, its ending, the modifier, its coverage, the kicked atoms or the angle.", "method": "Born–Oppenheimer molecular dynamics in plane-wave PAW DFT, with r²SCAN in VASP, a cutoff of 400 eV and no dipole correction. It has Γ alone, Gaussian smearing of 0.08 eV, whose free energy it follows, and the PAW files Cl, Ga_d, H and N.", "search": "The kicked atoms are given one common velocity, and the rest start still, at 0 K. Velocity Verlet moves them on VASP's forces, with no thermostat and a time step that keeps each move under about 0.1 Å. As bonds stretch, the electrons are solved again from spin-polarised starts, and a lower state is taken. A trial near the threshold then goes back to about where that state became the lower. The energy that it still gains is added to the outward motion of the kicked atoms and their ligands. A trial ends once the leading atom has turned back, or has come clear, with whatever it carries, by 2.5 Å more than the covalent radii's sum and at least 4 Å, or by 0.8 Å less once it's over the whole slab and pulled by under 0.2 eV/Å. One that does neither in 1.6 ps or 700 steps, or that nears the slab's next image, counts as not leaving. One that is clear counts as leaving if it has energy to spare. That is its kinetic energy along the normal, less the binding that remains and the numerical drift of the total energy, of which a hot molecule, or one with atoms that weren't kicked, is charged only its rise's share. The binding comes from the slab and the fragment calculated apart, each neutral and as it stands. Kicks are tried until one that takes it off and one that doesn't lie within 6%. That assumes that a stronger kick never does less, which can fail where the atom runs into others or can take them with it. Where that seemed likely, a weaker kick was tried too.", "limits": "This is one site and one direction, and counts only the first flight. What leaves is taken to be neutral, and the electrons stay in their lowest state that was found. Their total spin is free to change, which a real flight may be too quick for, and would then cost more. There are no vibrations, which would spread the threshold, and no spin–orbit coupling, which would lower it for a heavy open-shell atom. It isn't the ion energy at which sputtering begins, since an ion passes on only part of its energy, and that has to be turned outwards.", "check_against_measurements": "Three thresholds in r²SCAN were checked against electron-beam damage. A threshold's largest part is the energy to free an atom, which was checked by 24 elements' cohesive energies, without zero-point or spin–orbit terms. In r²SCAN those are a mean of 0.36 eV (6%) off, and the differences between elements 0.51 eV (25%), of which 94% have the right sign. The three thresholds meet the marks that were set beforehand, and those differences miss theirs, of 20%. Neither check has a surface of this sort, so it's unchecked.", "slab": "Ga₄₈Cl₉H₉N₄₈, over 105 Å². The slab was cut from the bulk crystal, with 4 bilayers, and H on three in four of the back's N atoms, which fills its bands. The lowest 2 bilayers and those H are held. The best arrangements from annealing with the learned potential PET-MAD-S were at most 0.01 eV lower in DFT. The slab is undoped, so the field of the crystal's spontaneous polarisation isn't screened by carriers. In the pattern that was calculated for this cell, two Cl in three lean into uneven bridges. Its lattice is r²SCAN+rVV10's, from our DFT code. Its free atoms were relaxed in r²SCAN in VASP, to a largest force of 0.04 eV/Å.", "threshold_in_r²SCAN": {"eV": 12.1, "between_eV": [11.79, 12.44], "found": "as the middle of those two kicks, to within 2.7%", "the_N_leaves_just_above_it_as": "N", "ratio_to_the_frozen_removal_energy": 1.4}, "the_kicked_atoms": {"about": "In r²SCAN, before the kick. Bonds are judged by distance, up to 1.25 times the covalent radii's sum, but none is counted between a compound's cations, and only one for an H on a non-metal. Bader's charges scatter by about 0.1 e between like atoms.", "kicked_mass_Da": 14.0, "depth_of_the_N_under_the_highest_atom_Å": 2.76, "bonds_to_the_rest_Å": {"N–Ga": [1.95, 1.97, 1.97, 1.99]}, "in_the_way": "Going straight, a kicked N would pass 1.43 Å from Cl 109. They're 3.11 Å apart at rest, and their covalent radii sum to 1.73. So it probably has to squeeze past, and the threshold may not be a measure of its bonds alone.", "Bader_charges_e": {"the_kicked_N": -1.56, "mean_of_the_atoms_that_hold_it": {"Ga": 1.61}}, "the_slab's_gap_on_these_k_points_eV": 2.65}, "frozen_removal_energy": {"about": "The energy to take the kicked atoms far away with every atom frozen, theirs and the slab's, as single points on the r²SCAN structure. The slab and the free atoms are each neutral, and each the lowest that a few starting spins led to. The other methods start from r²SCAN's electronic states, and only rVV10 has long-range dispersion. Nothing relaxes, so it's more than a desorption energy.", "eV": {"r²SCAN": 8.67, "r²SCAN+rVV10": 8.8, "PBEsol": 8.97, "RPBE": 7.92, "HSE06": 8.71}, "the_methods": "agree that it costs energy", "spread_eV": 1.06, "spread_%_of_r²SCAN's": 12.2, "moments_in_r²SCAN_μB": {"free N": 3, "the slab that is left": 1.0}}, "trials_in_r²SCAN": [{"kick_eV": 11.79, "outcome": "the N turned back", "after_fs": 107, "steps_calculated": 66, "highest_rise_Å": 3.51, "gained_by_changes_of_spin_state_eV": 0.28, "drift_of_the_total_energy_%_of_the_kick": 1.1}, {"kick_eV": 12.44, "outcome": "N leaves", "after_fs": 93, "steps_calculated": 69, "highest_rise_Å": 5.11, "kinetic_energy_along_the_normal_eV": 0.92, "binding_that_remains_eV": 0.04, "spare_eV": 0.76, "gained_by_changes_of_spin_state_eV": 0.04, "drift_of_the_total_energy_%_of_the_kick": 1.0}], "the_slowest_flight_that_left": {"about": "In r²SCAN, after the kick of 12.44 eV. The rise, the kinetic energy and the pull are along the normal, for the centre of mass of the kicked atoms with any ligands that hung on them, less any that have broken away. Their moment is that within the PAW spheres, which hold only part of it.", "columns": ["fs", "rise_Å", "kinetic_energy_eV", "the_cell's_potential_energy_eV", "pull_back_eV_per_Å", "moment_μB"], "rows": [[4.2, 0.54, 11.04, 1.42, 3.96, 0.0], [8.77, 1.07, 8.83, 3.6, 4.36, 0.0], [13.06, 1.52, 6.79, 5.56, 4.39, 0.0], [19.04, 2.05, 4.75, 7.34, 4.2, 0.0], [26.53, 2.57, 2.61, 8.61, 3.4, 0.0], [36.09, 3.06, 1.4, 9.17, 2.01, 0.81], [49.71, 3.56, 0.83, 9.92, -0.22, 1.74], [64.56, 4.08, 0.92, 10.02, -0.07, 1.87], [76.51, 4.51, 0.94, 10.27, -0.03, 1.9], [90.89, 5.02, 0.93, 10.26, 0.06, 1.92]], "hardest_pull_eV_per_Å": 4.77, "at_a_rise_of_Å": 1.34, "as_N_comes_clear": {"angle_from_the_normal_deg": 17, "kinetic_energy_of_its_sideways_motion_eV": 0.09, "kinetic_energy_of_the_slab_eV": 1.33, "largest_move_of_an_atom_of_the_slab_Å": 1.21}}, "least_energy_of_a_particle_that_could_give_the_kick": {"about": "By the kinematics of one elastic head-on collision, from the r²SCAN threshold. They hold only for one direct hit from behind the atom, as by an electron that has crossed a thin foil, and aren't thresholds for a plasma's ions.", "an_ion_eV": {"He": 17.5, "Ne": 12.5, "Ar": 15.8, "Kr": 24.7, "Xe": 34.8}, "an_electron_keV": 72.2}, "tests_of_the_method": {"The frozen removal energy in r²SCAN on a shifted 2×2 mesh": {"eV": 8.87, "difference_eV": 0.2, "difference_%": 2.3}}, "structure": {"about": "In Å, with atoms counted from 0.", "cell": [[11.006, 0.0, 0.0], [-5.503, 9.531, 0.0], [0.0, 0.0, 25.5]], "symbols": ["N", "N", "N", "N", "N", "N", "N", "N", "N", "N", "N", "N", "Ga", "Ga", "Ga", "Ga", "Ga", "Ga", "Ga", "Ga", "Ga", "Ga", "Ga", "Ga", "N", "N", "N", "N", "N", "N", "N", "N", "N", "N", "N", "N", "Ga", "Ga", "Ga", "Ga", "Ga", "Ga", "Ga", "Ga", "Ga", "Ga", "Ga", "Ga", "N", "N", "N", "N", "N", "N", "N", "N", "N", "N", "N", "N", "Ga", "Ga", "Ga", "Ga", "Ga", "Ga", "Ga", "Ga", "Ga", "Ga", "Ga", "Ga", "N", "N", "N", "N", "N", "N", "N", "N", "N", "N", "N", "N", "Ga", "Ga", "Ga", "Ga", "Ga", "Ga", "Ga", "Ga", "Ga", "Ga", "Ga", "Ga", "H", "H", "H", "H", "H", "H", "H", "H", "H", "Cl", "Cl", "Cl", "Cl", "Cl", "Cl", "Cl", "Cl", "Cl"], "positions": [[-0.917, 4.766, 2.954], [-0.921, 7.943, 3.02], [-3.667, 9.528, 3.02], [1.836, 3.18, 3.02], [1.836, 6.351, 3.02], [4.586, 1.588, 2.954], [4.582, 4.766, 3.02], [4.586, 7.943, 2.954], [7.339, 0.003, 3.02], [7.339, 3.174, 3.02], [-3.667, 6.357, 3.02], [10.085, 1.588, 3.02], [-1.795, 6.286, 3.603], [3.708, 0.068, 3.603], [0.917, 1.588, 3.639], [0.838, 4.766, 3.603], [0.917, 7.943, 3.639], [3.708, 3.109, 3.603], [3.708, 6.422, 3.603], [3.708, 9.463, 3.603], [6.341, 1.588, 3.603], [6.42, 4.766, 3.639], [6.341, 7.943, 3.603], [-1.795, 3.245, 3.603], [-1.834, 6.354, 5.56], [3.668, 0.0, 5.56], [0.917, 1.588, 5.56], [0.917, 4.766, 5.56], [0.917, 7.943, 5.56], [3.668, 3.177, 5.56], [3.668, 6.354, 5.56], [9.171, 0.0, 5.56], [6.42, 1.588, 5.56], [6.42, 4.766, 5.56], [-4.586, 7.943, 5.56], [-1.834, 3.177, 5.56], [-0.917, 4.766, 6.198], [-0.917, 7.943, 6.198], [1.834, 0.0, 6.198], [1.834, 3.177, 6.198], [1.834, 6.354, 6.198], [4.586, 1.588, 6.198], [4.586, 4.766, 6.198], [4.586, 7.943, 6.198], [7.337, 0.0, 6.198], [7.337, 3.177, 6.198], [-3.668, 6.354, 6.198], [-0.917, 1.588, 6.198], [-0.906, 4.761, 8.156], [-0.919, 7.911, 8.138], [1.844, 0.002, 8.154], [1.827, 3.185, 8.154], [1.863, 6.369, 8.138], [4.575, 1.582, 8.156], [4.592, 4.734, 8.159], [4.584, 7.955, 8.156], [7.31, 0.018, 8.138], [7.361, 3.2, 8.159], [7.305, 6.365, 8.159], [10.085, 1.579, 8.154], [-1.862, 6.328, 8.787], [-1.818, 9.502, 8.791], [0.917, 1.589, 8.795], [0.933, 4.795, 8.791], [0.917, 7.943, 8.764], [3.654, 3.156, 8.829], [3.705, 6.343, 8.786], [9.137, 0.0, 8.791], [6.41, 1.627, 8.787], [6.419, 4.766, 8.833], [6.408, 7.966, 8.83], [-1.809, 3.175, 8.83], [-1.901, 6.287, 10.726], [-1.79, 9.431, 10.747], [0.916, 1.589, 10.732], [0.98, 4.856, 10.747], [0.916, 7.944, 10.7], [3.621, 3.109, 10.817], [3.758, 6.331, 10.725], [9.06, 0.012, 10.747], [6.392, 1.68, 10.726], [6.418, 4.766, 10.797], [6.381, 8.017, 10.818], [-1.753, 3.172, 10.818], [-0.836, 4.794, 11.449], [-0.894, 7.822, 11.356], [1.873, 0.048, 11.426], [1.772, 3.189, 11.425], [1.925, 6.437, 11.355], [4.566, 1.503, 11.449], [4.584, 4.711, 11.437], [4.518, 8.001, 11.449], [7.218, 0.041, 11.356], [7.383, 3.206, 11.438], [7.286, 6.381, 11.438], [10.109, 1.531, 11.426], [-0.906, 7.943, 2.0], [1.829, 0.01, 2.0], [1.829, 3.168, 2.0], [1.829, 6.364, 2.0], [4.597, 4.766, 2.0], [1.829, 9.522, 2.0], [7.332, 3.186, 2.0], [7.332, 6.345, 2.0], [-0.906, 1.588, 2.0], [-0.54, 6.61, 13.284], [2.756, 0.951, 13.331], [0.553, 3.503, 13.332], [2.805, 7.35, 13.283], [4.392, 4.319, 13.572], [5.994, 0.341, 13.285], [7.82, 3.236, 13.572], [7.047, 6.747, 13.572], [10.448, 0.322, 13.333]], "held_atoms": [0, 1, 2, 3, 4, 5, 6, 7, 8, 9, 10, 11, 12, 13, 14, 15, 16, 17, 18, 19, 20, 21, 22, 23, 24, 25, 26, 27, 28, 29, 30, 31, 32, 33, 34, 35, 36, 37, 38, 39, 40, 41, 42, 43, 44, 45, 46, 47, 96, 97, 98, 99, 100, 101, 102, 103, 104], "kicked_atoms": [77], "direction_of_the_kick": [0, 0, 1], "moves_of_over_0.2_Å_by_the_end_of_the_trial_at_12.44_eV": {"N 77": [-0.19, -0.82, 5.11], "Ga 87": [0.12, 0.02, 0.29], "Ga 89": [0.07, 0.08, 0.38], "Cl 106": [-0.45, -1.06, 0.38], "Cl 107": [-0.35, 0.0, 0.05], "Cl 109": [0.44, 0.83, 0.26], "Cl 113": [-0.21, -0.01, -0.01]}}, "run_times": ["r²SCAN relaxation in VASP (114 atoms): 942 s on 32 vCPUs (AMD EPYC).", "single point in VASP (r²SCAN), 5 runs (113 to 114 atoms): 73 to 1,128 s each on 32 vCPUs (AMD EPYC, Intel Xeon).", "single points of a free atom or molecule in VASP, in several spin states (r²SCAN) (1 atoms): 18 s on 16 vCPUs (AMD EPYC).", "a leg of a r²SCAN trajectory in VASP, 6 runs (114 atoms): 810 to 5,716 s each on 32 vCPUs (AMD EPYC, Intel Xeon).", "single points in VASP (r²SCAN, r²SCAN+rVV10, PBEsol, RPBE), 2 runs (113 to 114 atoms): 321 to 642 s each on 32 vCPUs (AMD EPYC, Intel Xeon).", "single points of a free atom or molecule in VASP, in several spin states (r²SCAN, r²SCAN+rVV10, PBEsol, RPBE) (1 atoms): 28 s on 16 vCPUs (AMD EPYC).", "r²SCAN single point in VASP, with Bader's charges by critic2 (114 atoms): 135 s on 32 vCPUs (AMD EPYC).", "single points in VASP (r²SCAN, HSE06), 2 runs (113 to 114 atoms): 995 to 1,822 s each on 32 vCPUs (AMD EPYC, Intel Xeon).", "single points of a free atom or molecule in VASP, in several spin states (r²SCAN, HSE06) (1 atoms): 52 s on 16 vCPUs (AMD EPYC)."]}